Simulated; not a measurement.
{"material": "WIr₃ on ZnSe(001)", "family": "metallic compounds on III–V and II–VI semiconductors", "design": {"semiconductor": "ZnSe", "face": "(001)", "contact": "WIr3"}, "name": "WIr₃ on ZnSe(001)", "semiconductor": "ZnSe", "semiconductor_face": "(001)", "contact": "WIr3", "contact_structure": "relaxed from COD 1538094", "contact_space_group": "P6_3/mmc", "spin": "none, so any magnetic order is left out", "terminating_element": null, "segregated_element": null, "method": "Periodic cells of alternating semiconductor and contact, each with two interfaces and its own orientation of the contact, which takes the strain. The learned potential PET-MAD chose each cell's endings and arrangement. Our DFT code then relaxed all but the semiconductor's middle in r²SCAN (PAW, 480 eV). A barrier joins r²SCAN's Fermi level to the bulk's HSE06 band edges through the electrostatic potential in that middle, with spin–orbit coupling in the valence edge. It and the interface energy are means of the cell's two interfaces. The interface energy is against the bulk semiconductor and the strained contact, whose strain energy is the learned potential's, at the chemical potentials given, which are in the middle of any range that is left free, and against the pure element for any added atoms. That with no reservoir has each cell at the potentials that favour it least, of those that the two crystals allow. A relaxation has settled once its forces are under 0.12 eV/Å and the next step promises under 0.03 eV, or once they are under 0.35 eV/Å and two steps have gained under 0.03 eV.", "check_against_measurements": {"summary": "This method failed its comparison with measurements on such contacts. Against 47 published barriers of cleanly laid contacts on III–V crystals, nearly all pure metals and two on an antimony-covered face, it was 0.30 eV off (root mean square), and 0.19 eV too low on average. The difference between two contacts on one crystal was 0.22 eV off, which is worse than the 0.17 eV of predicting none, though the difference between two semiconductors under one metal did beat that. These compounds, the ordered alloys and interface energies are unchecked. So these values are this method's, and aren't known to be a real contact's.", "properties": {}}, "notes": ["with one cell, the barrier is that of the arrangement found, and another search could give a different one", "every interface is clean and at 0 K; the search lets the outer 3 to 4 Å of each crystal mix, which for a reactive metal can take up most or all of the contact, as that may be only 11 Å thick", "the search is short and can miss the lowest arrangement, and the barriers have no image lowering or band bending", "the k-mesh is shifted to leave out the zone's centre, so states at a band's very edge aren't sampled; a negative barrier means that the Fermi level lies in the band, and its size is rough", "VASP supplied the band edges' small steps from the k-mesh to the true extrema, and the spin–orbit shift", "the comparison with measurements above has no II–VI crystal; in a separate one, electron barriers on ZnS, ZnTe and CdTe were nearly 0.4 eV too low"], "caution": "Some of these results are doubtful; see the notes after them.", "electron_barrier_eV": 1.7, "hole_barrier_eV": 0.59, "hse06_band_gap_eV": 2.29, "interface_energy_J_per_m2": 1.83, "interface_energy_with_no_reservoir_J_per_m2": 2.51, "values_are": "means over the cells", "cells_without_a_result": 0, "barrier_standard_error_eV": 0.14, "barrier_standard_error_is": "from the 0.14 eV by which such a contact's cells usually scatter", "chemical_potentials_against_the_elements_eV": {"Zn": -0.85, "Se": -0.85, "W": -0.73, "Ir": -0.24}, "cells": [{"contact_face": "(0001)", "contact_strains_percent": [2.9, -1.0], "area_angstrom2": 80.3, "formula": "Ir54Se45W18Zn37", "electron_barrier_eV": 1.7, "hole_barrier_eV": 0.59, "interface_energy_J_per_m2": 1.83, "rough_electron_barriers_at_the_semiconductors_upper_and_lower_faces_from_the_field_in_its_middle_eV": [1.59, 1.81], "k_mesh": [6, 2, 1], "largest_force_eV_per_angstrom": 0.128, "relaxation_settled": true, "thickest_mixed_layer_angstrom": 0.0, "contact_atoms": 72, "contact_atoms_over_3.6_angstrom_from_the_semiconductors": 48, "structure_from_the_learned_potential": {"lattice_angstrom": [[4.007, 4.007, 0.0], [-12.022, 8.015, 0.0], [1.495, -1.445, 37.189]], "species": ["W", "W", "W", "Ir", "Ir", "Ir", "Ir", "Ir", "Ir", "Ir", "Ir", "Ir", "Ir", "Ir", "Ir", "Ir", "W", "Ir", "Ir", "Ir", "Ir", "Ir", "W", "W", "Se", "Se", "Se", "Se", "Se", "Zn", "Zn", "Zn", "Se", "Se", "Se", "Se", "Se", "Zn", "Zn", "Zn", "Zn", "Zn", "Se", "Se", "Se", "Se", "Se", "Zn", "Zn", "Zn", "Zn", "Zn", "Se", "Se", "Se", "Se", "Se", "Zn", "Zn", "Zn", "Zn", "Zn", "Se", "Se", "Se", "Se", "Se", "Zn", "Zn", "Zn", "Zn", "Zn", "Se", "Se", "Se", "Se", "Se", "Zn", "Zn", "Zn", "Zn", "Zn", "Se", "Se", "Se", "Se", "Se", "Zn", "Zn", "Zn", "Zn", "Zn", "Se", "Se", "Se", "Se", "Se", "Zn", "Zn", "Zn", "Zn", "Se", "Se", "Se", "Se", "Se", "W", "W", "Ir", "Ir", "Ir", "Ir", "Ir", "Ir", "Ir", "Ir", "W", "Ir", "Ir", "Ir", "Ir", "Ir", "Ir", "Ir", "Ir", "Ir", "Ir", "W", "W", "W", "Ir", "Ir", "Ir", "Ir", "Ir", "Ir", "Ir", "Ir", "Ir", "W", "W", "W", "Ir", "Ir", "Ir", "Ir", "Ir", "Ir", "Ir", "Ir", "Ir", "W", "W", "W"], "cartesian_positions_angstrom": [[-4.544, 5.163, -15.309], [-5.849, 10.526, -15.317], [0.82, 3.846, -15.278], [0.153, 6.487, -15.318], [-10.545, 9.199, -15.322], [-7.857, 8.517, -15.328], [-7.181, 5.847, -15.316], [-1.847, 4.474, -15.316], [-2.531, 7.172, -15.312], [-8.541, 11.195, -15.29], [-1.166, 1.844, -15.286], [-5.188, 7.819, -15.283], [-3.018, 5.563, -13.198], [-8.32, 7.026, -13.193], [-6.284, 9.017, -13.19], [-5.031, 3.591, -13.191], [-8.964, 9.616, -13.193], [-10.929, 7.621, -13.176], [-0.368, 4.934, -13.141], [-5.636, 6.306, -13.062], [2.413, 4.285, -13.104], [0.522, 2.294, -13.08], [-2.331, 2.977, -13.081], [-3.678, 8.232, -13.071], [-1.012, 1.907, -11.246], [-7.392, 10.111, -11.236], [-0.073, 6.5, -11.216], [-3.995, 6.598, -11.191], [-7.372, 5.903, -11.254], [1.702, 3.137, -10.868], [-1.888, 6.065, -9.056], [-6.031, 10.041, -8.962], [1.924, 4.001, -8.645], [-2.034, 3.847, -8.543], [-9.959, 8.273, -8.545], [-5.98, 7.83, -8.434], [-5.996, 4.26, -8.45], [-8.039, 12.034, -7.242], [-0.009, 3.92, -7.16], [-8.015, 8.053, -7.045], [-3.984, 4.0, -7.051], [-3.978, 8.021, -7.034], [-0.017, 1.958, -5.683], [-8.022, 6.034, -5.632], [-8.012, 10.08, -5.673], [0.004, 5.955, -5.683], [-3.994, 6.006, -5.627], [-6.011, 10.018, -4.25], [-2.004, 6.011, -4.25], [-6.011, 6.011, -4.25], [2.004, 2.004, -4.25], [-2.004, 2.004, -4.25], [-10.018, 8.014, -2.834], [-2.004, 8.014, -2.834], [-6.011, 8.014, -2.834], [2.004, 4.007, -2.834], [-2.004, 4.007, -2.834], [-4.007, 8.014, -1.417], [0.0, 4.007, -1.417], [-4.007, 4.007, -1.417], [-8.014, 8.014, -1.417], [0.0, 0.0, -1.417], [-8.014, 6.011, 0.0], [0.0, 6.011, 0.0], [-4.007, 6.011, 0.0], [-8.014, 10.018, 0.0], [0.0, 2.004, 0.0], [-2.004, 6.011, 1.417], [2.004, 2.004, 1.417], [-2.004, 2.004, 1.417], [-6.011, 6.011, 1.417], [-6.011, 10.018, 1.417], [-2.004, 8.014, 2.834], [2.004, 4.007, 2.834], [-2.004, 4.007, 2.834], [-6.011, 8.014, 2.834], [-10.018, 8.014, 2.834], [0.0, 4.007, 4.25], [-8.014, 8.014, 4.25], [0.0, 0.0, 4.25], [-4.007, 4.007, 4.25], [-4.007, 8.014, 4.25], [-0.045, 6.007, 5.692], [-7.988, 10.017, 5.64], [0.008, 2.023, 5.654], [-4.06, 5.992, 5.683], [-7.96, 6.01, 5.659], [-9.979, 9.916, 7.028], [-2.006, 2.114, 7.036], [-5.952, 9.98, 7.054], [-2.096, 6.026, 7.145], [-6.03, 5.996, 7.236], [-10.22, 7.989, 8.437], [2.19, 4.044, 8.459], [-5.808, 8.046, 8.533], [-2.194, 4.003, 8.54], [-2.012, 7.94, 8.635], [-8.035, 8.171, 9.194], [-0.015, 4.067, 9.232], [2.818, 4.197, 10.844], [-2.897, 7.739, 10.844], [-8.052, 10.015, 10.981], [0.524, 2.053, 11.088], [0.433, 5.98, 11.169], [-7.864, 6.54, 11.223], [-4.095, 5.014, 11.219], [-9.732, 10.322, 12.991], [-3.001, 3.696, 13.059], [-3.685, 6.533, 13.061], [1.638, 4.959, 13.07], [-5.711, 4.424, 13.081], [-1.063, 5.665, 13.117], [-6.36, 7.11, 13.14], [-0.42, 3.014, 13.144], [-7.005, 9.731, 13.156], [-8.997, 7.714, 13.164], [-4.406, 9.044, 13.18], [0.306, 0.417, 13.154], [-10.135, 8.862, 15.254], [1.202, 3.502, 15.257], [-6.814, 5.491, 15.263], [-4.134, 4.85, 15.257], [-8.149, 10.859, 15.256], [-1.496, 4.175, 15.273], [-5.482, 10.184, 15.292], [0.526, 6.172, 15.266], [-4.798, 7.489, 15.302], [-2.129, 6.844, 15.26], [-7.469, 8.19, 15.287], [-0.821, 1.498, 15.283], [-5.698, 4.392, 17.474], [-0.361, 3.056, 17.471], [-7.042, 9.741, 17.479], [-1.021, 5.724, 17.487], [0.318, 0.386, 17.476], [-6.366, 7.058, 17.484], [-3.683, 6.392, 17.481], [1.637, 5.061, 17.47], [-9.038, 7.747, 17.487], [-4.364, 9.07, 17.493], [-3.037, 3.721, 17.478], [2.316, 2.403, 17.477], [-4.796, 7.512, 19.672], [0.533, 6.167, 19.677], [-10.154, 8.861, 19.678], [-6.816, 5.505, 19.672], [-1.479, 4.16, 19.676], [-8.151, 10.853, 19.682], [-5.487, 10.187, 19.675], [-4.146, 4.842, 19.674], [1.196, 3.506, 19.668], [-2.133, 6.847, 19.684], [-0.805, 1.491, 19.68], [-7.48, 8.186, 19.668]]}, "structure_relaxed_in_r2scan": {"lattice_angstrom": [[4.007, 4.007, 0.0], [-12.022, 8.015, 0.0], [1.515, -1.463, 37.117]], "species": ["W", "W", "W", "Ir", "Ir", "Ir", "Ir", "Ir", "Ir", "Ir", "Ir", "Ir", "Ir", "Ir", "Ir", "Ir", "W", "Ir", "Ir", "Ir", "Ir", "Ir", "W", "W", "Se", "Se", "Se", "Se", "Se", "Zn", "Zn", "Zn", "Se", "Se", "Se", "Se", "Se", "Zn", "Zn", "Zn", "Zn", "Zn", "Se", "Se", "Se", "Se", "Se", "Zn", "Zn", "Zn", "Zn", "Zn", "Se", "Se", "Se", "Se", "Se", "Zn", "Zn", "Zn", "Zn", "Zn", "Se", "Se", "Se", "Se", "Se", "Zn", "Zn", "Zn", "Zn", "Zn", "Se", "Se", "Se", "Se", "Se", "Zn", "Zn", "Zn", "Zn", "Zn", "Se", "Se", "Se", "Se", "Se", "Zn", "Zn", "Zn", "Zn", "Zn", "Se", "Se", "Se", "Se", "Se", "Zn", "Zn", "Zn", "Zn", "Se", "Se", "Se", "Se", "Se", "W", "W", "Ir", "Ir", "Ir", "Ir", "Ir", "Ir", "Ir", "Ir", "W", "Ir", "Ir", "Ir", "Ir", "Ir", "Ir", "Ir", "Ir", "Ir", "Ir", "W", "W", "W", "Ir", "Ir", "Ir", "Ir", "Ir", "Ir", "Ir", "Ir", "Ir", "W", "W", "W", "Ir", "Ir", "Ir", "Ir", "Ir", "Ir", "Ir", "Ir", "Ir", "W", "W", "W"], "cartesian_positions_angstrom": [[-4.569, 5.163, -15.276], [-5.85, 10.537, -15.282], [0.808, 3.852, -15.21], [0.152, 6.507, -15.308], [-10.538, 9.208, -15.305], [-7.876, 8.495, -15.316], [-7.193, 5.84, -15.328], [-1.864, 4.481, -15.31], [-2.516, 7.174, -15.319], [-8.556, 11.191, -15.287], [-1.164, 1.856, -15.268], [-5.177, 7.822, -15.258], [-3.044, 5.595, -13.214], [-8.334, 7.02, -13.191], [-6.324, 9.034, -13.21], [-5.036, 3.588, -13.199], [-8.958, 9.608, -13.157], [-10.956, 7.627, -13.166], [-0.389, 4.947, -13.139], [-5.655, 6.33, -13.03], [2.406, 4.328, -13.13], [0.51, 2.298, -13.049], [-2.3, 3.006, -13.037], [-3.661, 8.219, -13.052], [-0.996, 1.872, -11.196], [-7.372, 10.122, -11.237], [-0.084, 6.53, -11.224], [-4.014, 6.569, -11.196], [-7.374, 5.932, -11.257], [1.753, 3.082, -10.878], [-1.912, 6.052, -8.861], [-5.992, 10.056, -8.85], [1.926, 3.989, -8.669], [-2.041, 3.815, -8.54], [-9.956, 8.298, -8.562], [-5.975, 7.823, -8.455], [-5.992, 4.274, -8.454], [-8.035, 12.041, -7.238], [-0.008, 3.909, -7.155], [-8.012, 8.062, -7.044], [-3.983, 3.994, -7.027], [-3.983, 8.028, -7.026], [-0.014, 1.956, -5.686], [-8.021, 6.041, -5.639], [-8.01, 10.085, -5.68], [0.003, 5.946, -5.685], [-3.994, 6.01, -5.631], [-6.011, 10.018, -4.25], [-2.004, 6.011, -4.25], [-6.011, 6.011, -4.25], [2.004, 2.004, -4.25], [-2.004, 2.004, -4.25], [-10.018, 8.014, -2.834], [-2.004, 8.014, -2.834], [-6.011, 8.014, -2.834], [2.004, 4.007, -2.834], [-2.004, 4.007, -2.834], [-4.007, 8.014, -1.417], [0.0, 4.007, -1.417], [-4.007, 4.007, -1.417], [-8.014, 8.014, -1.417], [0.0, 0.0, -1.417], [-8.014, 6.011, 0.0], [0.0, 6.011, 0.0], [-4.007, 6.011, 0.0], [-8.014, 10.018, 0.0], [0.0, 2.004, 0.0], [-2.004, 6.011, 1.417], [2.004, 2.004, 1.417], [-2.004, 2.004, 1.417], [-6.011, 6.011, 1.417], [-6.011, 10.018, 1.417], [-2.004, 8.014, 2.834], [2.004, 4.007, 2.834], [-2.004, 4.007, 2.834], [-6.011, 8.014, 2.834], [-10.018, 8.014, 2.834], [0.0, 4.007, 4.25], [-8.014, 8.014, 4.25], [0.0, 0.0, 4.25], [-4.007, 4.007, 4.25], [-4.007, 8.014, 4.25], [-0.063, 6.01, 5.698], [-7.979, 10.019, 5.646], [0.008, 2.026, 5.654], [-4.065, 5.995, 5.686], [-7.955, 6.01, 5.666], [-9.978, 9.89, 7.01], [-2.016, 2.157, 7.006], [-5.94, 9.978, 7.06], [-2.121, 6.042, 7.154], [-6.03, 6.001, 7.239], [-10.208, 7.992, 8.453], [2.214, 4.061, 8.439], [-5.775, 8.045, 8.549], [-2.226, 4.008, 8.559], [-1.993, 7.946, 8.67], [-8.008, 8.23, 9.148], [-0.013, 4.14, 9.03], [2.801, 4.187, 10.83], [-2.952, 7.801, 10.86], [-8.015, 10.042, 10.961], [0.539, 2.01, 11.127], [0.448, 5.97, 11.198], [-7.891, 6.591, 11.233], [-4.131, 5.036, 11.203], [-9.695, 10.31, 12.967], [-2.965, 3.726, 13.033], [-3.681, 6.543, 13.039], [1.66, 4.946, 13.086], [-5.677, 4.415, 13.123], [-1.055, 5.637, 13.127], [-6.379, 7.07, 13.164], [-0.404, 2.984, 13.175], [-7.022, 9.74, 13.175], [-8.979, 7.697, 13.207], [-4.371, 9.068, 13.163], [0.332, 0.405, 13.184], [-10.129, 8.866, 15.27], [1.203, 3.512, 15.271], [-6.815, 5.471, 15.279], [-4.118, 4.852, 15.245], [-8.158, 10.844, 15.294], [-1.491, 4.164, 15.285], [-5.502, 10.174, 15.296], [0.538, 6.165, 15.264], [-4.79, 7.495, 15.292], [-2.131, 6.833, 15.207], [-7.46, 8.188, 15.272], [-0.83, 1.478, 15.265], [-5.68, 4.379, 17.469], [-0.346, 3.037, 17.46], [-7.02, 9.727, 17.481], [-1.011, 5.698, 17.469], [0.335, 0.367, 17.467], [-6.356, 7.03, 17.446], [-3.67, 6.372, 17.454], [1.65, 5.039, 17.464], [-9.02, 7.718, 17.475], [-4.358, 9.054, 17.46], [-3.034, 3.709, 17.444], [2.317, 2.384, 17.464], [-4.805, 7.514, 19.626], [0.525, 6.164, 19.621], [-10.154, 8.861, 19.643], [-6.819, 5.518, 19.622], [-1.49, 4.159, 19.633], [-8.151, 10.857, 19.641], [-5.493, 10.186, 19.647], [-4.143, 4.857, 19.631], [1.193, 3.511, 19.631], [-2.144, 6.834, 19.641], [-0.8, 1.483, 19.652], [-7.479, 8.178, 19.646]]}}], "notes_on_the_results": {"notes": ["in cell 1 the two interfaces together are rich in the semiconductor's anions, as the search could choose among a face's endings and add atoms; a real contact with fewer to draw on could have another barrier", "the search could add or remove atoms at the chemical potentials given, as if from a reservoir, and the interface energy includes what that gained; had the two crystals been their only source, with pure elements left over, the same cells would give 2.51 J/m², or less if those elements reacted in turn", "the calculated gap is 0.2 to 0.4 eV narrower than the measured one"]}, "run_times": ["structure search with the learned potential PET-MAD, 4 runs (152 to 197 atoms): 642 to 1,190 s each on 16 vCPUs (AMD EPYC).", "r²SCAN relaxation in our DFT code (154 atoms): 399 s on 16 vCPUs (AMD EPYC).", "r²SCAN single point in our DFT code (154 atoms): 406 s on 60 vCPUs (AMD EPYC)."]}